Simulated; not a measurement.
{"formula": "Na2PbI4", "space_group": "Cmmm", "property": "effective masses", "method": {"name": "r²SCAN+rVV10 without spin–orbit coupling or phonons, as the bare bands' conductivity masses, averaged over each edge's carriers at 300 K", "program": "The DFT code and BoltzTraP2 26.3.1", "known_error": "Without spin–orbit coupling, masses in compounds of Tl, Pb, Bi, Po or At can be far off, and in our tests on two lead chalcogenides were about four times the measured ones or more."}, "notes": ["A carrier's mass is the harmonic mean over directions.", "The distance to the next band is the least at one k-point, among the states within 0.1 eV of the edge.", "Spin–orbit coupling on its heavy atoms can change the masses markedly.", "Coordinates of k are in the reciprocal axes of the conventional cell.", "The remaining notes are on the crystal's structure and ground state.", "Without spin–orbit coupling, the gap in r²SCAN+rVV10 of a halide of Tl or Pb is typically about 10% too narrow.", "With spin–orbit coupling a gap in r²SCAN+rVV10 is usually too narrow, so it needn't be nearer the real one than the gap without."], "caution": "Some of these results are doubtful; see the notes after them.", "values": {"electron_mass_mₑ": 0.5, "electron_masses_by_direction_mₑ": {"along c": 0.27, "along b": 0.81, "along a": 0.92}, "electron_density_of_states_mass_mₑ": 0.97, "effective_density_of_conduction_states_at_300_K_per_cm3": 2.4e+19, "conduction_bottom_at": "zone-boundary point k = (0.5, 0.5, 0)", "distance_to_the_next_conduction_band_eV": 0.62, "hole_mass_mₑ": 1.3, "hole_masses_by_direction_mₑ": {"along b": 1.2, "along a": 1.3, "along c": 1.4}, "hole_density_of_states_mass_mₑ": 2.5, "effective_density_of_valence_states_at_300_K_per_cm3": 1e+20, "valence_top_at": "zone-boundary point k = (0, 0, 0.5)", "distance_to_the_next_valence_band_eV": 0.5}, "structure": {"cell": {"a": 8.981, "b": 12.824, "c": 4.543}, "sites": [["Na", "4e", 0.25, 0.25, 0], ["Pb", "2c", 0.5, 0, 0.5], ["I", "4g", 0.2434, 0, 0], ["I", "4j", 0, 0.2481, 0.5]], "relaxed_in": "r²SCAN+rVV10", "starting_structure": "a calculated one from the Alexandria database"}, "ground_state": {"method": "r²SCAN+rVV10", "program": "dft", "energy_above_hull_meV_per_atom": 2, "magnetic_order": "none"}, "notes_on_the_results": {"notes": ["With spin–orbit coupling the conduction bottom is at Γ, so the electrons' masses may differ from these."]}, "run_times": {"this_property": ["r²SCAN+rVV10 single point with band energies (7 atoms, 32 k-points, bands at 48 k-points): 8 s on 4 vCPUs (AMD EPYC).", "r²SCAN+rVV10 single point with band energies, 5 runs (7 atoms, 32 k-points): from 5 s (bands at 262 k-points) to 14 s (bands at 258 k-points) on 16 vCPUs, summing to 40 s.", "BoltzTraP2, band interpolation and Boltzmann transport (7 atoms, 2 bands, 809 irreducible k-points): 19 s on 4 vCPUs (Intel Xeon).", "Together these used 12 vCPU-minutes."]}}